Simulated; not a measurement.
{"property": "adsorption energy", "adsorbate": "AlMe2Cl", "adsorbate_name": "chlorodimethylaluminium", "adsorbate_formula": "C2H6AlCl", "surface": "bare TiC(100)", "series": ["Adsorption of the methylaluminium chlorides on bare TiC(100), changing the number of Cl", "Adsorption of compounds of Al on bare TiC(100), changing the ligands", "Adsorption of AlMe2Cl on the bare (100) faces of cubic nitrides and carbides, changing the compound"], "definition": "The energy of the slab with one adsorbate, less those of the relaxed clean slab and the free adsorbate, so that a negative one means binding. It has no zero-point, thermal or spin–orbit term.", "method": "Plane-wave PAW DFT in our DFT code, with a dipole correction and Gaussian smearing of 0.2 eV, extrapolated to none. r²SCAN+rVV10 relaxed the slabs at a cutoff of 570 eV with a shifted 2×2 mesh, and their energies are single points with a Γ-centred 3×3 mesh. rev-vdW-DF2 and vdW-DF2 each relaxed the lowest structure and its references again, with no search of its own (so a looser form may be lower in it) and with the slab scaled to its own lattice, at 510 eV (570 for vdW-DF2). VASP 6.6.1 repeated the main single points at 600 eV, from two starts of the spins and with a free moment. Its slabs had real-space projectors, and each of their starts began with a rough run in RPBE. The free adsorbate is in a box, at Γ with 0.01 eV of smearing, relaxed from a conformer that the learned potential OrbMol chose. Our DFT code's cutoffs are the middle of a smooth edge, and its single points have its search for lower electronic states. The slab's runs have no spin.", "slab": "The slab was cut from the bulk crystal, with 4 atomic layers. The lowest 2 are held at the bulk's places. Its cell has 52 Ti and 52 C, and one adsorbate on one side, which is 0.82 per nm².", "search": "The learned potential PET-MAD with D3 and another learned potential proposed poses from 240 starts and 48 further moves. DFT took a few steps in 10 trials, and went on to relax 4. The search was for the whole molecule, and didn't look for its reactions, whose products may lie much lower. Starts were put in contact, so a barrier may lie between the gas and a structure here.", "known_errors": "Against 5 measured energies of small molecules on RuO₂, IrO₂ and TiN, r²SCAN+rVV10 failed our check. It missed them by 0.47 eV on average (41% of their mean), mostly binding too strongly. The other methods' errors in the energies were 31% in rev-vdW-DF2, 17% in vdW-DF2 and 36% in RPBE. None of those adsorbates had Al or Cl. Against the RPA on its own structures, on Cu, Ru, Mo and TiN, r²SCAN+rVV10 bound molecules more strongly by 0.42 eV on average (44%, in 38 cases), and atoms and radicals by 0.45 eV (12%, in 17). rev-vdW-DF2 did so by 21% and 13%. In 70 random cases, two searches that were at least as thorough as this one differed by over 0.05 eV in five (by up to 1.2 eV, or about 50%), and in a sixth only one of them found a minimum with the molecule whole. So a lower structure is missed in a few per cent or more. In 25 cases, 1.3 to 2 times the area moved the energy by 0.02 eV on average (1%), and 0.19 at most. On ten metallic faces two more held layers moved CO's and O's energies by 0.06 eV on average (2%), and by 0.13 at most.", "notes": ["The energies count from a single molecule, but its vapour can be largely dimers or larger clusters, from which it would bind less strongly."], "adsorption_energy_eV": {"r²SCAN+rVV10": -2.09, "rev-vdW-DF2": -1.85, "vdW-DF2": -1.33, "r²SCAN+rVV10 in VASP": -2.11}, "agreement": "The 3 functionals agree on the sign. They span 0.76 eV, or 36% of r²SCAN+rVV10's value.", "the_same_from_half_of_[AlMe2Cl]2_eV": {"r²SCAN+rVV10": -1.37, "rev-vdW-DF2": -1.21, "vdW-DF2": -0.81, "r²SCAN+rVV10 in VASP": -1.39}, "log10_of_the_desorption_rate_per_s": {"about": "Only an estimate, which takes the binding energy for the barrier. Its prefactor of 1e16 per second is assumed, and could be off by two or three powers of ten. Each 0.1 eV of error in the energy is about another, and r²SCAN+rVV10 mostly binds too strongly, so the true rate is probably higher, and may lie outside the range. A reaction may come first.", "150 °C": {"r²SCAN+rVV10": -9, "range_over_the_functionals": [-9, 0]}, "300 °C": {"r²SCAN+rVV10": -2, "range_over_the_functionals": [-2, 4]}}, "in_r²SCAN+rVV10": {"geometry": {"about": "A bond here is a distance within 0.4 Å of the sum of two covalent radii, or 0.3 Å with H.", "binding": "Its Cl is bonded to 1 Ti of the surface; its Al is bonded to 1 C of the surface; 1 of its C is bonded to 1 Ti of the surface.", "bonds_to_the_surface": {"adsorbate Cl (which had bonds to 1 Al) to surface Ti (which had 5 C among its neighbours)": {"ang": [2.63], "bond_index_ICOBI": [0.27]}, "adsorbate Al (which had bonds to 2 C and 1 Cl) to surface C (which had bonds to 5 Ti)": {"ang": [2.06], "bond_index_ICOBI": [0.59]}, "adsorbate C (which had bonds to 1 Al and 3 H) to surface Ti (which had 5 C among its neighbours)": {"ang": [2.63], "bond_index_ICOBI": [0.16]}}, "height_of_its_lowest_Al_over_the_outermost_C_and_Ti_ang": 2.16, "its_most_changed_bonds_free_and_adsorbed_ang": {"Al–Cl": [[2.112, 2.223]], "Al–C": [[1.937, 1.994], [1.937, 1.962]]}, "angles_free_and_adsorbed_deg": {"at its bonded Al": [[116.4, 116.5, 127.1], [104.6, 112.0, 112.8]]}, "largest_move_in_the_slab_but_for_H_ang": {"Ti": 0.1}, "shortest_distance_to_its_periodic_images_ang": 6.58}, "parts_of_the_energy_eV": {"straining_the_slab": 0.17, "straining_the_adsorbate": 0.8, "joining_the_two_in_those_shapes": -3.06}, "rVV10's_term_within_the_whole_eV": -0.47, "bader_charges_e": {"net_on_the_adsorbate's_atoms": 0.03, "at_its_closest_bonds_before_and_after": {"adsorbate Cl (which had bonds to 1 Al)": [-0.85, -0.83], "adsorbate Al (which had bonds to 2 C and 1 Cl)": [2.36, 2.39], "surface C (which had bonds to 5 Ti)": [-1.74, -2.11], "adsorbate C (which had bonds to 1 Al and 3 H)": [-0.77, -0.78]}}, "dipole_of_the_free_adsorbate_debye": 2.09, "work_function_clean_and_covered_eV": [4.51, 4.8], "d_band_centre_of_the_clean_site_from_the_fermi_level_eV": {"Ti": 1.78}, "structure": {"about": "In Å, from the slab's nearest atom, with z along the outward normal.", "cell_ang": [[11.016, 0.0, 0.0], [0.0, 11.016, 0.0], [0.0, 0.0, 28.0]], "adsorbate": ["Al 0.28 0.09 2.04", "C 2.21 0.26 2.53", "H 2.10 0.95 3.37", "H 3.07 0.65 1.99", "H 2.51 -0.72 2.91", "C -0.59 -1.39 2.98", "H -0.38 -1.29 4.05", "H -0.23 -2.38 2.68", "H -1.68 -1.41 2.86", "Cl -0.60 2.07 2.54"], "nearest_atoms_of_the_slab": ["C 0.00 0.00 0.00", "Ti 2.16 0.43 -0.10", "C 4.26 0.86 -0.10", "Ti -0.44 2.16 -0.09", "Ti 0.42 -2.14 -0.18", "C 1.71 2.57 -0.08", "C 2.56 -1.71 -0.09", "C -1.70 -2.55 -0.10", "Ti -2.14 -0.43 -0.19", "Ti 3.82 2.98 -0.19", "C -2.56 1.70 -0.11", "Ti 4.67 -1.27 -0.19", "C -0.85 4.26 -0.09", "C 0.85 -4.23 -0.08", "Ti -1.27 -4.66 -0.19"]}}, "as_the_other_functionals_relaxed_it": {"rev-vdW-DF2": {"lattice_longer_by_percent": 0.0, "bond_from_its_Cl_to_Ti_ang": 2.63}, "vdW-DF2": {"lattice_longer_by_percent": 2.0, "binding": "Its Cl is bonded to 1 Ti of the surface; its Al is bonded to 1 C of the surface.", "bond_from_its_Cl_to_Ti_ang": 2.67}}, "orbital_levels_from_the_vacuum_eV": {"about": "An empty level within 1.2 eV of the vacuum is left out.", "r²SCAN+rVV10": {"free_adsorbate": {"highest_filled": -6.88}}}, "runs_below": "They are those on the slab with its adsorbate, and any that ran out of memory. The references' had like inputs, and are left out with their warnings. The first steps were stopped after six on purpose, which our DFT code can call a failure.", "run_times": ["relaxations with a learned potential, and not DFT (114 atoms): 31 s on one shared H100.", "search for poses with the learned potential PET-MAD-S 1.6.0 and D3 (114 atoms): 1,444 s on 16 vCPUs (Intel Xeon).", "r²SCAN+rVV10 first steps from several poses in our DFT code, 3 runs (114 atoms): 569 to 1,374 s each on 8 vCPUs (AMD EPYC, Intel Xeon).", "r²SCAN+rVV10 relaxation in our DFT code, 4 runs (114 atoms): 133 to 830 s each on 8 vCPUs (AMD EPYC).", "r²SCAN+rVV10 single point in our DFT code (114 atoms): 517 s on 16 vCPUs (AMD EPYC).", "rev-vdW-DF2 relaxation in our DFT code (114 atoms): 294 s on 8 vCPUs (Intel Xeon).", "rev-vdW-DF2 single point in our DFT code (114 atoms): 79 s on 16 vCPUs (AMD EPYC).", "vdW-DF2 relaxation in our DFT code (114 atoms): 335 s on 8 vCPUs (Intel Xeon).", "vdW-DF2 single point in our DFT code (114 atoms): 132 s on 16 vCPUs (AMD EPYC).", "run in our DFT code that needed more memory, 2 runs: 62 to 390 s each on 8 vCPUs (AMD EPYC)."]}